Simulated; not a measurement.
{"formula": "V2NiPd3", "space_group": "Pmm2", "property": "magnetic ground state among collinear orders", "method": {"name": "r²SCAN", "program": "dft", "known_error": "On metals of V to Ni other than oxides and halides in our tests, it told rightly whether a magnet has a net moment or is an antiferromagnet in 82 of 96, made strong magnets' net moments 14% too large on average, and gave moments to 13 of 22 that have no magnetic order. Its competing phases and elements may have used any of our builds. Put on one zero, their energies agreed within 0.13 meV per atom in nine of ten, but about one magnetic run in fifty ended in another state."}, "notes": ["The moments are spins alone, and a site's is that within a sphere whose radius is about 0.4 of its atom's shortest bond.", "A label such as V1 counts that element's sites, in the structure's order.", "Plain r²SCAN's moments in the antiferromagnetic metals that we tested were about right where the measured ones are large, but 1 to 2 μB too high where those are about 2 μB or less. Plain r²SCAN also gives moments, small or large, to many metals that have no magnetic order."], "caution": "Some of these results are doubtful; see the notes after them.", "structure": {"cell": {"a": 2.703, "b": 3.718, "c": 8.153}, "sites": [["V", "1a", 0, 0, 0], ["V", "1d", 0.5, 0.5, 0.4809], ["Ni", "1a", 0, 0, 0.3261], ["Pd", "1a", 0, 0, 0.6449], ["Pd", "1d", 0.5, 0.5, 0.1691], ["Pd", "1d", 0.5, 0.5, 0.8325]], "relaxed_in": "r²SCAN", "starting_structure": "a calculated one from the Open Quantum Materials Database"}, "values": {"magnetic_order": "antiferromagnetic", "kind_of_order_is_decided_in_this_method": true, "net_moment_μB_per_formula_unit": 0.0, "site_moments_μB": {"V1": [1.45, -1.45], "V2": [1.19, -1.19], "Ni": [0.31, -0.31], "Pd1": [0.06, -0.06], "Pd2": [0.06, -0.06], "Pd3": [0.04, -0.04]}, "list_of_orders": [{"order": "spins opposed in all of the V1–V1 pairs at 2.76 Å, none of the V2–V2 pairs at 2.76 Å, all of the V1–V1 pairs at 3.59 Å, half of the V1–V2 pairs at 4.54 Å and half at 4.84 Å", "energy_meV_per_magnetic_atom": -19.3}, {"order": "the ground state's order (spins opposed in all of the V1–V1 pairs at 2.76 Å, all of the V2–V2 pairs at 2.76 Å, all of the V1–V1 pairs at 3.59 Å, half of the V1–V2 pairs at 4.54 Å and half at 4.84 Å)", "energy_meV_per_magnetic_atom": -17.8}, {"order": "spins opposed in none of the V1–V1 pairs at 2.76 Å, none of the V2–V2 pairs at 2.76 Å, all of the V1–V1 pairs at 3.59 Å, half of the V1–V2 pairs at 4.54 Å and half at 4.84 Å", "energy_meV_per_magnetic_atom": -8.6}, {"order": "spins opposed in none of the V1–V1 pairs at 2.76 Å, none of the V2–V2 pairs at 2.76 Å, none of the V1–V1 pairs at 3.59 Å, all of the V1–V2 pairs at 4.54 Å and all at 4.84 Å (1.0 μB on V)", "energy_meV_per_magnetic_atom": 0}]}, "ground_state": {"method": "r²SCAN", "program": "dft", "energy_above_hull_meV_per_atom": 34}, "notes_on_the_results": {"notes": ["By their coarse meshes of k-points, the list's energies can be several meV off.", "Spins are opposed in all of the V1–V1 pairs at 2.70 Å and in all of the V2–V2 pairs at 2.70 Å. The spins form alternating (110) layers, 2.2 Å apart.", "This is the lowest state found from 11 collinear starts. The list's distances and energies, per V, are from rougher runs with fewer k-points, on the structure relaxed from parallel spins. With the two compared states relaxed and with the full k-points, this state lies 41 meV per V below the state that parallel spins led to. The order that is lowest in the list has no final run to set against this one, so the pattern of the opposed spins is in doubt. Some spins of a parallel start turned over by themselves, so there is no relaxed parallel state to compare with. The list leaves out further states, from −0.2 up.", "In its magnetic order, a distortion strains the crystal by up to 0.3%, which is averaged out in the structure that is given."]}}